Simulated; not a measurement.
{"formula": "C16H15NO5S", "space_group": "P-1", "property": "spin–orbit splittings at the band edges", "method": {"name": "r²SCAN with spin–orbit coupling", "program": "dft", "known_error": "In our tests on 11 semiconductors with no atom heavier than tellurium, r²SCAN's split-off energies were typically 5% under the measured ones (in Carrier and Wei, arXiv:cond-mat/0403409), while its gaps are usually too narrow, and its spin splittings have had only one test against measurement (Sakano et al., arXiv:1205.3005)."}, "notes": ["The bands, and so the gap, were made self-consistent with spin–orbit coupling, with no atom moved.", "The crystal has an inversion, which with time reversal keeps every level twofold, so no band's spins are split.", "Coordinates of k are in the reciprocal axes of the conventional cell.", "The remaining notes are on the crystal's structure and ground state.", "In a crystal of molecules, the gap in r²SCAN+rVV10 was typically 35 to 45% narrower than by G₀W₀ in our tests."], "structure": {"cell": {"a": 8.552, "b": 8.817, "c": 11.153, "alpha": 77.77, "beta": 87.45, "gamma": 63.59}, "sites": [["C", "2i", 0.0309, 0.0577, 0.282], ["C", "2i", 0.0578, 0.1944, 0.3009], ["C", "2i", 0.1116, 0.896, 0.3629], ["C", "2i", 0.1605, 0.1752, 0.4017], ["C", "2i", 0.2244, 0.8711, 0.4618], ["C", "2i", 0.2421, 0.0157, 0.4824], ["C", "2i", 0.2377, 0.3744, 0.9974], ["C", "2i", 0.2741, 0.6809, 0.1501], ["C", "2i", 0.2813, 0.8196, 0.067], ["C", "2i", 0.3326, 0.0021, 0.598], ["C", "2i", 0.336, 0.6955, 0.5313], ["C", "2i", 0.4077, 0.3562, 0.9451], ["C", "2i", 0.4316, 0.146, 0.7076], ["C", "2i", 0.4192, 0.493, 0.8617], ["C", "2i", 0.4228, 0.524, 0.1858], ["C", "2i", 0.4403, 0.7993, 0.0195], ["H", "2i", -0.0065, 0.3205, 0.2399], ["H", "2i", 0.0566, 0.925, 0.7924], ["H", "2i", 0.1446, 0.6494, 0.4179], ["H", "2i", 0.1715, 0.2861, 0.4191], ["H", "2i", 0.1385, 0.5092, 0.9772], ["H", "2i", 0.1886, 0.2984, 0.9591], ["H", "2i", 0.1644, 0.9397, 0.0377], ["H", "2i", 0.253, 0.3278, 0.097], ["H", "2i", 0.3044, 0.6165, 0.8352], ["H", "2i", 0.3385, 0.1461, 0.7775], ["H", "2i", 0.4146, 0.4148, 0.2468], ["H", "2i", 0.459, 0.6776, 0.572], ["H", "2i", 0.4409, 0.2677, 0.6884], ["H", "2i", 0.4456, 0.9048, 0.9516], ["H", "2i", 0.4412, 0.9643, 0.2635], ["O", "2i", 0.0643, 0.1498, 0.8626], ["O", "2i", 0.0721, 0.5414, 0.2486], ["O", "2i", 0.3054, 0.5705, 0.539], ["O", "2i", 0.3654, 0.8862, 0.6887], ["O", "2i", 0.3675, 0.1367, 0.5931], ["N", "2i", 0.081, 0.7574, 0.349], ["S", "2i", 0.0758, 0.7061, 0.2149]], "relaxed_in": "r²SCAN+rVV10", "starting_structure": "a measured one from the Crystallography Open Database"}, "values": {"r²SCAN_gap_without_the_coupling_eV": 2.84, "r²SCAN_gap_with_the_coupling_eV": 2.84, "valence_top_at": "near k = (0.58, 0.17, −0.25)", "conduction_bottom_at": "zone-boundary point k = (0, 0.5, 0)", "valence_spin_splitting_meV": 0, "valence_spin_splitting_coefficient_α_eV_Å": 0, "conduction_spin_splitting_meV": 0, "conduction_spin_splitting_coefficient_α_eV_Å": 0}, "ground_state": {"method": "r²SCAN+rVV10", "program": "dft", "energy_above_hull_meV_per_atom": 237, "magnetic_order": "none"}, "notes_on_the_results": {"notes": ["Without the coupling, neither edge is a threefold level that lies clear of the other bands, so no split-off energy is given.", "The remaining notes are on the crystal's structure and ground state.", "Its volume ends 7% smaller than in the measured structure from which it began. The calculation leaves out thermal and zero-point expansion."]}, "run_times": {"this_property": ["r²SCAN single point, 2 runs (76 atoms): 14 s (18 k-points) and 32 s (60 k-points) on 16 vCPUs (Intel Xeon).", "r²SCAN single point with band energies, 3 runs (76 atoms, 18 k-points): from 25 s (bands at 15 k-points) to 79 s (bands at 96 k-points) on 16 vCPUs (Intel Xeon), summing to 2.3 min.", "r²SCAN+SOC single point with band energies (76 atoms, 18 k-points, with a search for the band edges over many further k-points): 44 s on 16 vCPUs (Intel Xeon).", "Together these used 61 vCPU-minutes."]}}